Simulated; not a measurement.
{"formula": "PbWO4", "space_group": "I4_1/a", "property": "the gap and the moments in HISS, a hybrid with two range separations", "method": {"name": "a middle-range hybrid, starting from the crystal as relaxed in r²SCAN", "program": "dft", "run_in": "HISS", "in_general": "HISS has exact exchange only at middle range (Lucero et al., 2012). Spin–orbit coupling and zero-point motion are left out. Allowing for those, in our tests it usually beat HSE06 in main-group semiconductors above 1.5 eV (tetrahedral ones mostly within 0.3), copper and silver halides, and wide-gap ionic crystals, though there it stays too narrow. Narrower gaps were too wide, and transition-metal oxides' by up to 3 eV. The DFT code gives the levels and the moments, and our own scripts find the band edges among them.", "caveats": ["Spin–orbit coupling, which is left out, may narrow this gap. In our tests on 186 insulators with lead, pooled over methods from PBE and r²SCAN to hybrids and G₀W₀, it took 0.3 eV off the gap in the median, and up to 1.4.", "The authors of HISS fitted its three parameters partly to the band gaps of a small set of solids, and this crystal may have been among them."]}, "notes": ["The DFT code calculated the crystal as relaxed in r²SCAN, with no atom moved, in HISS, which has exact exchange only at middle range, on PBE: at most 36%, where two electrons are 0.8 Å apart, and none where they meet or are far apart."], "structure": {"origin_choice": 2, "cell": {"a": 5.482, "c": 12.029}, "sites": [["Pb", "4a", 0, 0.25, 0.125], ["W", "4b", 0, 0.25, 0.625], ["O", "16f", 0.1412, 0.0182, 0.7073]], "relaxed_in": "r²SCAN", "starting_structure": "a measured one from the Crystallography Open Database"}, "values": {"band_gap_by_HISS_in_eV": 4.95, "excess_of_the_least_direct_gap_over_the_band_gap_by_HISS_in_eV": 0.12}, "notes_on_the_results": {"notes": ["Band gap (HISS): 4.95 eV, indirect, from a point near k = (0.34, 0.4, 0) to a point near k = (0.48, 0.02, 0). The least direct gap is 5.07 eV, at a point near k = (0.46, 0, 0). Spin–orbit coupling, which is left out, may narrow this gap. In our tests on 186 insulators with lead, pooled over methods from PBE and r²SCAN to hybrids and G₀W₀, it took 0.3 eV off the gap in the median, and up to 1.4. r²SCAN's own gap is 3.67 eV, and its least direct gap is 3.78 eV. Here k is in the reciprocal axes of the conventional cell."]}, "run_times": {"this_calculation": ["HISS single point with band energies (12 atoms, 32 k-points, bands at 5 k-points): 41 s on 16 vCPUs (Intel Xeon)."]}}